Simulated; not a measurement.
{"formula": "WMo", "space_group": "Pm-3m", "property": "phonon spectrum", "method": {"name": "harmonic phonons by finite displacements in r²SCAN", "program": "The DFT code for the forces and phonopy 4.13 for the interpolation, with our own scripts for the force constants and sums", "known_error": "In our tests on crystals that r²SCAN makes metals without moments, the entropy at 298 K was typically 2% from the measured one and at worst 13% too low (13 crystals), the highest optical frequency at Γ, without any longitudinal shift, typically 4% and at worst 14% (14), and the zone's boundary wasn't tested."}, "notes": ["The force constants are from frozen waves at 6 distinct wavevectors, on a superlattice that is at least 10 Å across.", "The electrons are smeared by 0.15 eV, which weakens any anomaly that comes from the Fermi surface.", "The sums over the modes are given whether or not the crystal survives to each temperature, and leave out anharmonicity, thermal expansion and the electrons' part.", "The k-points can move a metal's low modes far: in our tests a denser mesh raised one by half in one metal, and made a large imaginary one real in another.", "An instability that the Fermi surface causes between the calculated wavevectors could be missed, as could a weak one to a uniform strain.", "The Debye temperature is that of a Debye spectrum with the same mean frequency, and can lie far from the usual one, which rests on the sound waves.", "The dispersion's lines are in the reciprocal axes of the conventional cell, and run from Γ up to the wave that doubles the primitive cell. A point with * is interpolated, which is least sure for the lowest branches, and can make a real mode imaginary.", "The values leave out spin–orbit coupling."], "values": {"has_imaginary_modes": false, "highest_frequency_cm-1": 273, "optical_frequencies_at_gamma_cm-1": [187, 187, 187], "frequencies_at_zone_boundary_cm-1": {"M": [115, 163, 163, 165, 271, 271], "X": [119, 119, 174, 174, 190, 273], "R": [167, 167, 167, 243, 243, 243]}, "dispersion_cm-1": {"(ζ, 0, 0)": {"ζ = 0": [0, 0, 0, 187, 187, 187], "ζ = 1/8*": [44, 44, 70, 185, 185, 208], "ζ = 1/4*": [83, 83, 130, 179, 179, 244], "ζ = 3/8*": [110, 110, 173, 175, 175, 267], "ζ = 1/2": [119, 119, 174, 174, 190, 273]}, "(ζ, ζ, 0)": {"ζ = 0": [0, 0, 0, 187, 187, 187], "ζ = 1/8*": [61, 61, 98, 183, 204, 206], "ζ = 1/4": [103, 114, 162, 175, 237, 237], "ζ = 3/8*": [116, 151, 168, 173, 261, 262], "ζ = 1/2": [115, 163, 163, 165, 271, 271]}, "(ζ, ζ, ζ)": {"ζ = 0": [0, 0, 0, 187, 187, 187], "ζ = 1/8*": [76, 76, 114, 202, 202, 205], "ζ = 1/4*": [138, 138, 160, 231, 231, 232], "ζ = 3/8*": [163, 164, 164, 244, 244, 244], "ζ = 1/2": [167, 167, 167, 243, 243, 243]}}, "density_of_states": {"bin_width_cm-1": 20, "percent_of_modes": [0, 0, 1, 1, 3, 8, 10, 10, 22, 9, 7, 8, 13, 8]}, "mean_frequency_cm-1": 183, "mean_frequency_by_element_cm-1": {"W": 148, "Mo": 218}, "debye_temperature_of_the_mean_frequency_K": 351, "widest_gap_cm-1": 0, "zero_point_energy_meV_per_atom": 34.0, "vibrational_free_energy_meV_per_atom": {"50 K": 34, "100 K": 31, "200 K": 16, "298 K": -11, "600 K": -134, "1000 K": -356}, "vibrational_entropy_J_per_K_mol_atoms": {"50 K": 1.7, "100 K": 8.3, "200 K": 21.1, "298 K": 30.1, "600 K": 46.9, "1000 K": 59.5}, "isochoric_heat_capacity_J_per_K_mol_atoms": {"50 K": 4.9, "100 K": 14.5, "200 K": 21.5, "298 K": 23.3, "600 K": 24.5, "1000 K": 24.8}, "isochoric_specific_heat_at_298_K_J_per_g_K": 0.166, "mean_on_site_force_constant_N_per_m": {"W": 253, "Mo": 278}, "rms_displacement_along_one_axis_at_298_K_Å": {"W": 0.049, "Mo": 0.048}, "rms_displacement_along_one_axis_at_0_K_Å": {"W": 0.026, "Mo": 0.029}}, "structure": {"cell": {"a": 3.159}, "sites": [["W", "1a", 0, 0, 0], ["Mo", "1b", 0.5, 0.5, 0.5]], "relaxed_in": "r²SCAN", "starting_structure": "a calculated one from the Open Quantum Materials Database"}, "ground_state": {"method": "r²SCAN", "program": "dft", "energy_above_hull_meV_per_atom": 0, "magnetic_order": "none"}, "notes_on_the_results": {"notes": ["The zone's boundary is listed only where a wave doubles the cell. The softest mode there has 100% of its kinetic energy on W. W moves furthest.", "The spectrum has no gap wider than 6 cm⁻¹."]}, "run_times": {"this_property": ["r²SCAN single point (2 atoms, 8,192 k-points): 13 s on 4 vCPUs (Intel Xeon).", "r²SCAN single point, 7 runs: from 13 s (4 atoms, 4,096 k-points) to 90 s (4 atoms, 16×16×16 k-mesh) on 16 vCPUs, summing to 5.3 min.", "phonopy, phonon spectrum and thermal properties from given force constants (2 atoms): 2 s on 4 vCPUs (AMD EPYC).", "phonopy, phonon density of states from given force constants (2 atoms): 2 s on 4 vCPUs (AMD EPYC).", "phonopy, phonon dispersion from given force constants (2 atoms): 2 s on 4 vCPUs (AMD EPYC).", "Together these used 86 vCPU-minutes."]}}